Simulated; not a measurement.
{"formula": "NiPtCrO6", "space_group": "P-31c", "property": "band gap", "method": {"name": "HSE06, without phonons or spin–orbit coupling", "program": "The DFT code, with its own PAW data", "known_error": "In our tests on 44 magnetic insulators of 3d metals, HSE06 missed the measured gap, mostly an edge of absorption, by 0.7 eV on average, and was usually too wide."}, "notes": ["HSE06 with spin–orbit coupling isn't set up here for magnets.", "Spin–orbit coupling, which is left out, may change this gap.", "The remaining notes are on the crystal's structure and ground state.", "The magnetic orders were compared without spin–orbit coupling, which is strong on Pt, and can change which is lowest.", "r²SCAN+U can choose the wrong magnetic order, or give one to a crystal that really has none."], "caution": "Some of these results are doubtful; see the notes after them.", "structure": {"cell": {"a": 4.997, "c": 8.407}, "sites": [["Ni", "2b", 0, 0, 0], ["Pt", "2c", "1/3", "2/3", 0.25], ["Cr", "2d", "2/3", "1/3", 0.25], ["O", "12i", 0.0115, 0.3535, 0.6272]], "relaxed_in": "r²SCAN+U (U = 2.4 eV on Ni and 1 eV on Cr)", "starting_structure": "a calculated one from the Alexandria database"}, "values": {"band_gap_eV": 0.21, "gap_type": null, "least_direct_gap_eV": null, "band_gap_with_spin_orbit_eV": null, "sizes_of_the_largest_moments_within_atomic_spheres_μB": {"Cr": 2.03, "Ni": 1.83, "O": 0.53, "Pt": 0.26}}, "ground_state": {"method": "r²SCAN+U", "program": "dft", "energy_above_hull_meV_per_atom": 173, "band_gap_eV": 0.0, "band_gap_with_spin_orbit_eV": 0.0, "magnetic_order": "ferrimagnetic"}, "notes_on_the_results": {"notes": ["By itself the majority spin has a gap of 4.18 eV, and the minority spin one of 0.21.", "The band edges were sought over the whole zone, but the least direct gap wasn't.", "HSE06's state is the lowest that the DFT code found in a search among other orbitals, spin states and valences, in the ground state's cell and magnetic order.", "It lies 1.4 meV per atom below the state that HSE06 reaches without a search, which has no gap.", "So the result hangs on a very small difference in energy.", "Atoms of O whose moments are alike in size in r²SCAN+U, at about 0.31 μB, have from 0.20 to 0.53 μB in it.", "Its electrons have less symmetry than the structure, which wasn't relaxed in that state.", "A distortion would probably widen the gap.", "The search can miss a lower state, and doesn't try orders of the charges or orbitals that need a larger cell.", "The gap is from a k-mesh of 96 points, and changes by under 1% on one of 288.", "HSE06 can hold up moments and open a false gap in a compound of a 4d or 5d metal that is really a metal, as many ruthenates and molybdates are.", "The remaining notes are on the crystal's structure and ground state.", "The crystal comes out as a metal with its U, which suits insulators: a U favours moments, and an order of charges or orbitals that would open a gap can be missed."]}, "run_times": {"this_property": ["HSE06 single point (18 atoms, 96 k-points, spin-polarised): 2.4 min on 16 vCPUs (Intel Xeon).", "HSE06 search for a lower state of the electrons (18 atoms, 96 k-points, spin-polarised): 58 min on 16 vCPUs (Intel Xeon).", "HSE06 single point with a search for the band edges (18 atoms, 96 k-points, spin-polarised): 1.9 min on 16 vCPUs (Intel Xeon).", "HSE06 single point with a search for the band edges, on a denser k-mesh (18 atoms, 288 k-points, spin-polarised): 12 min on 16 vCPUs (Intel Xeon).", "Together these used 20 vCPU-hours."]}}